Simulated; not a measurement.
{"material": "amorphous SiO₂/largely crystalline HfO₂ with an oxide layer of 50% Mg and 50% Sc", "family": "dipole layers between amorphous silica and largely crystalline hafnia", "design": {"dopant": "Sc", "codopant": "Mg", "share": 50}, "added_cations_1e14_per_cm2": {"Mg": 3.63, "Sc": 3.63}, "method": "Learned potentials made this structure. NEP89 quenched the two films, and PET-MAD relaxed them, and then, with every mass set to 25 u, melted the middle of the stack at 5000 K, held it at 3200 K for 4.5 ps, cooled it to 1400 K in 9 ps and then to 100 K, and relaxed it. r²SCAN at 500 eV (PAW, Γ point, dipole correction) then relaxed it for up to 12 steps, towards 0.12 eV/Å. Atoms tagged 0 stayed where the potentials put them, and those tagged 2 moved as one body. The undoped stacks' and crystalline oxides' values were calculated beforehand in the DFT code, with the same PAW files. A threshold shift is the vacuum step of a blank, which is the same stack with a layer of HfO₂, less this stack's.", "check_against_measurements": "This method missed its check: for six elements, differences between mean shifts were 0.32 V off, where 0.25 was allowed and predicting no change gives 0.44. That supports a large change's direction, and not its size. The other quantities are unchecked. Measured with Sc alone, in other stacks: −0.05 V for a whole film of its oxide, with fixed charge taken out (Adachi et al., ECS Transactions 11(4), 157, 2007).", "limits": "There is no silicon channel, gate metal or fixed charge, and the layer was put at the interface by hand. The potentials have no explicit long-range electrostatics. PET-MAD's energies favour large dipoles more than r²SCAN's do, so it probably exaggerates differences between layers. The slab's free faces can set its gap. The melt's height is fixed by an assumed volume for each oxide, which the added thickness mostly repeats.", "note": "This is one small glass. Its step scatters from glass to glass by 0.6 to 1.2 V, depending on the layer, so only the mean of many is a prediction. A state's shares are as the DFT code divides it among the atoms, and another division would give other shares.", "zero_of_the_shifts": "The blank only adds HfO₂ to HfO₂, which should shift nothing, yet its vacuum step lies 0.26 ± 0.05 V from that of the stack with no layer, for an unknown cause. So the zero of these shifts is unsure by about that much, and those from the blank were mostly more negative than the measured ones.", "threshold_shift_of_all_cells_V": {"mean": -0.277, "standard_error": 0.072, "cells": 128, "mean_from_the_stack_with_no_layer": -0.012}, "r2SCAN": {"vacuum_step_hafnia_less_silica_eV": -1.893, "slab_gap_eV": 3.892, "highest_filled_state_shares": {"O": 0.95, "Si": 0.05, "Hf": 0.0, "Mg": 0.0, "Sc": 0.0}, "lowest_empty_state_shares": {"O": 0.44, "Si": 0.0, "Hf": 0.48, "Mg": 0.02, "Sc": 0.05}, "threshold_shift_V": 0.524, "largest_force_left_eV_per_angstrom": 0.111, "dopants": {"Mg": {"effective_coordination_number": 4.27, "oxygen_bond_angstrom": 2.021, "share_of_its_oxygens_on_Si": 0.31, "share_of_its_oxygens_on_Hf": 0.5}, "Sc": {"effective_coordination_number": 4.4, "oxygen_bond_angstrom": 2.042, "share_of_its_oxygens_on_Si": 0.29, "share_of_its_oxygens_on_Hf": 0.59}}, "Si_O_Si_bridges": 46, "oxygens_on_one_Si": 5, "O_O_bonds": 0}, "structure_from_the_learned_potentials": {"cell_angstrom": [10.5, 10.5, 28.0], "elements": "O O Si O O O O Si Si O O Si O O O Si O O Si Si Si O O Si O O O Si O O Si Si O O O O O Si Si O O O Si Si O O Si O O Si O O O O O O O O O Si O Si Si O O O O Si Si O O Si Hf O O O Hf Hf O O O Hf O Hf O Hf Hf O O Hf Hf O O O O Hf O O O O Hf Hf O Hf Hf O O O O O O O O O Hf Hf Hf Hf O O O O O Hf O O Hf O O O O Hf O O O Hf Hf O O O Hf O O O O O O Mg Mg Sc O O Mg Sc Sc Sc O O O O O Mg", "tags": "100010111010110001101101111100110011101101010001000101011110010100001000112212121111212222222122211212122112112211121222122111111112122211221221111111111111111111", "positions_angstrom": [[9.895, 3.151, 9.878], [0.514, 7.755, 7.811], [7.578, 5.099, 5.849], [5.448, 2.96, 7.203], [10.386, 1.218, 11.609], [6.96, 9.418, 5.632], [2.323, 9.504, 15.447], [9.149, 4.532, 10.203], [2.484, 0.616, 9.197], [1.35, 4.02, 5.265], [1.868, 9.599, 12.878], [0.034, 3.964, 6.249], [1.097, 1.367, 9.384], [4.257, 9.04, 12.052], [3.249, 5.728, 5.495], [6.077, 6.374, 8.103], [7.47, 6.648, 5.275], [9.773, 5.878, 9.484], [9.941, 1.475, 9.936], [3.808, 7.034, 6.259], [6.138, 3.636, 10.268], [7.591, 4.175, 9.819], [5.039, 7.69, 5.43], [10.241, 1.722, 13.122], [1.318, 5.474, 11.914], [8.31, 0.937, 10.377], [6.097, 2.006, 10.313], [5.407, 6.233, 11.136], [6.71, 7.757, 7.536], [0.316, 5.029, 7.441], [6.898, 0.659, 9.63], [2.75, 9.305, 11.585], [4.504, 6.445, 7.633], [2.979, 3.756, 7.336], [8.829, 1.289, 13.896], [2.915, 0.094, 10.665], [9.198, 4.889, 11.836], [4.164, 3.02, 8.16], [0.056, 4.883, 12.823], [10.383, 9.016, 14.694], [4.05, 3.232, 5.012], [1.893, 6.024, 9.355], [5.555, 2.891, 5.597], [1.238, 9.824, 14.3], [9.461, 0.794, 8.443], [3.743, 1.508, 8.569], [9.966, 0.881, 6.914], [6.171, 9.825, 10.296], [0.534, 10.145, 6.601], [2.902, 4.169, 5.745], [2.411, 9.718, 8.34], [6.055, 6.411, 9.685], [6.595, 4.036, 5.085], [5.934, 4.715, 11.62], [0.008, 2.388, 6.637], [6.636, 9.9, 12.9], [6.137, 7.481, 11.939], [3.81, 6.177, 11.239], [2.024, 7.988, 10.984], [0.559, 6.25, 8.452], [9.084, 4.483, 5.684], [5.828, 9.158, 11.725], [1.488, 8.949, 7.255], [4.768, 3.931, 9.41], [8.576, 0.774, 6.104], [6.12, 1.372, 5.422], [6.996, 5.216, 7.385], [7.029, 0.372, 6.358], [2.226, 6.379, 10.906], [2.605, 8.134, 6.369], [6.599, 0.377, 7.982], [6.583, 7.89, 5.912], [1.807, 2.032, 17.721], [5.661, 10.384, 17.076], [6.561, 5.544, 22.98], [1.642, 0.296, 21.174], [4.486, 3.689, 18.807], [2.753, 9.043, 21.455], [6.797, 3.239, 14.052], [9.419, 3.794, 20.975], [8.389, 3.843, 17.4], [1.837, 5.408, 17.419], [0.467, 0.358, 17.118], [9.738, 3.772, 18.868], [4.119, 2.046, 22.944], [1.818, 9.072, 17.562], [0.167, 0.292, 22.561], [4.172, 0.297, 20.98], [9.368, 2.046, 22.935], [2.756, 2.046, 21.464], [8.003, 5.543, 21.452], [9.366, 5.548, 22.931], [6.563, 9.039, 22.98], [3.031, 2.048, 19.349], [1.31, 2.044, 22.988], [5.418, 0.29, 22.565], [4.17, 3.793, 20.98], [0.737, 7.293, 17.186], [0.71, 0.9, 14.263], [6.888, 3.791, 21.173], [4.526, 7.272, 18.914], [5.416, 7.291, 22.558], [5.314, 5.386, 14.626], [5.417, 3.792, 22.565], [8.005, 2.043, 21.457], [8.3, 5.573, 19.351], [2.706, 5.799, 15.69], [1.639, 3.794, 21.174], [3.06, 5.55, 19.106], [3.015, 9.096, 19.309], [9.417, 7.292, 20.968], [6.889, 0.292, 21.17], [0.324, 5.537, 19.006], [5.613, 5.469, 19.077], [4.396, 6.825, 15.602], [0.164, 3.794, 22.563], [7.113, 9.026, 17.476], [2.753, 5.545, 21.458], [1.309, 5.546, 22.982], [9.421, 0.297, 20.973], [8.513, 7.046, 17.223], [4.167, 7.291, 20.974], [6.562, 2.04, 22.984], [4.521, 0.219, 18.874], [8.373, 2.052, 19.38], [0.372, 2.003, 19.13], [9.634, 0.353, 18.868], [5.556, 1.954, 18.926], [7.814, 6.704, 14.257], [5.877, 3.808, 17.108], [3.199, 3.54, 17.251], [0.164, 7.293, 22.555], [0.322, 9.08, 18.981], [1.636, 7.294, 21.163], [4.119, 9.042, 22.93], [8.003, 9.042, 21.45], [7.142, 5.434, 17.709], [5.64, 8.949, 19.091], [6.887, 7.293, 21.163], [1.311, 9.04, 22.98], [9.8, 7.264, 18.828], [9.368, 9.044, 22.925], [4.118, 5.546, 22.935], [3.135, 0.393, 17.346], [8.28, 0.478, 17.312], [10.378, 5.786, 14.129], [8.306, 9.034, 19.163], [7.178, 2.197, 17.798], [6.833, 8.365, 14.132], [9.427, 7.168, 15.179], [5.897, 7.111, 17.124], [7.938, 9.133, 15.589], [7.042, 5.076, 13.491], [5.254, 3.41, 15.175], [4.32, 10.328, 15.553], [9.324, 0.134, 15.532], [0.187, 3.293, 13.234], [3.402, 7.694, 17.297], [4.961, 1.423, 14.663], [4.965, 8.537, 14.817], [0.684, 3.716, 17.269], [6.813, 1.334, 13.565]]}, "structure_after_r2SCAN": {"cell_angstrom": [10.5, 10.5, 28.0], "elements": "O O Si O O O O Si Si O O Si O O O Si O O Si Si Si O O Si O O O Si O O Si Si O O O O O Si Si O O O Si Si O O Si O O Si O O O O O O O O O Si O Si Si O O O O Si Si O O Si Hf O O O Hf Hf O O O Hf O Hf O Hf Hf O O Hf Hf O O O O Hf O O O O Hf Hf O Hf Hf O O O O O O O O O Hf Hf Hf Hf O O O O O Hf O O Hf O O O O Hf O O O Hf Hf O O O Hf O O O O O O Mg Mg Sc O O Mg Sc Sc Sc O O O O O Mg", "tags": "100010111010110001101101111100110011101101010001000101011110010100001000112212121111212222222122211212122112112211121222122111111112122211221221111111111111111111", "positions_angstrom": [[9.965, 3.129, 9.902], [0.514, 7.755, 7.811], [7.578, 5.099, 5.849], [5.448, 2.96, 7.203], [10.509, 1.064, 11.513], [6.96, 9.418, 5.632], [2.608, 9.358, 15.268], [9.189, 4.494, 10.193], [2.498, 0.62, 9.172], [1.35, 4.02, 5.265], [1.992, 9.403, 12.746], [0.034, 3.964, 6.249], [1.124, 1.389, 9.303], [4.376, 8.982, 11.875], [3.249, 5.728, 5.495], [6.077, 6.374, 8.103], [7.47, 6.648, 5.275], [9.801, 5.865, 9.509], [9.991, 1.454, 9.91], [3.808, 7.034, 6.259], [6.18, 3.584, 10.234], [7.642, 4.124, 9.788], [5.039, 7.69, 5.43], [10.429, 1.586, 13.018], [1.396, 5.387, 11.783], [8.349, 0.968, 10.398], [6.121, 1.959, 10.279], [5.476, 6.152, 11.132], [6.71, 7.757, 7.536], [0.316, 5.029, 7.441], [6.962, 0.64, 9.607], [2.861, 9.223, 11.433], [4.504, 6.445, 7.633], [2.979, 3.756, 7.336], [9.034, 1.144, 13.795], [2.926, 0.099, 10.638], [9.262, 4.804, 11.847], [4.164, 3.02, 8.16], [0.204, 4.755, 12.736], [10.647, 8.862, 14.601], [4.05, 3.232, 5.012], [1.939, 5.957, 9.262], [5.555, 2.891, 5.597], [1.473, 9.692, 14.187], [9.461, 0.794, 8.443], [3.743, 1.508, 8.569], [9.966, 0.881, 6.914], [6.305, 9.752, 10.219], [0.534, 10.145, 6.601], [2.902, 4.169, 5.745], [2.411, 9.718, 8.34], [6.093, 6.37, 9.678], [6.595, 4.036, 5.085], [6.011, 4.639, 11.585], [0.008, 2.388, 6.637], [6.799, 9.793, 12.786], [6.242, 7.401, 11.907], [3.879, 6.09, 11.214], [2.148, 7.919, 10.8], [0.559, 6.25, 8.452], [9.084, 4.483, 5.684], [5.957, 9.068, 11.63], [1.488, 8.949, 7.255], [4.794, 3.905, 9.411], [8.576, 0.774, 6.104], [6.12, 1.372, 5.422], [6.996, 5.216, 7.385], [7.029, 0.372, 6.358], [2.316, 6.304, 10.798], [2.605, 8.134, 6.369], [6.599, 0.377, 7.982], [6.583, 7.89, 5.912], [2.15, 1.823, 17.516], [5.969, 10.142, 16.851], [6.966, 5.33, 22.754], [2.047, 0.082, 20.948], [4.847, 3.483, 18.572], [3.158, 8.829, 21.23], [7.069, 3.087, 13.842], [9.824, 3.581, 20.749], [8.737, 3.65, 17.171], [2.171, 5.189, 17.202], [0.779, 0.157, 16.925], [10.095, 3.565, 18.636], [4.524, 1.832, 22.718], [2.157, 8.862, 17.365], [0.572, 0.079, 22.335], [4.577, 0.083, 20.754], [9.773, 1.832, 22.709], [3.161, 1.832, 21.239], [8.408, 5.33, 21.226], [9.771, 5.335, 22.705], [6.968, 8.825, 22.754], [3.408, 1.846, 19.127], [1.715, 1.83, 22.762], [5.823, 0.077, 22.339], [4.575, 3.579, 20.755], [1.071, 7.092, 16.992], [0.934, 0.766, 14.124], [7.294, 3.578, 20.947], [4.878, 7.069, 18.686], [5.822, 7.077, 22.332], [5.636, 5.229, 14.43], [5.822, 3.578, 22.34], [8.41, 1.829, 21.232], [8.671, 5.362, 19.119], [3.03, 5.595, 15.486], [2.045, 3.58, 20.949], [3.435, 5.342, 18.871], [3.39, 8.89, 19.093], [9.822, 7.079, 20.743], [7.294, 0.079, 20.945], [0.686, 5.326, 18.789], [5.984, 5.264, 18.862], [4.702, 6.647, 15.391], [0.57, 3.58, 22.338], [7.439, 8.81, 17.286], [3.158, 5.332, 21.232], [1.714, 5.333, 22.756], [9.826, 0.084, 20.747], [8.829, 6.875, 17.028], [4.572, 7.078, 20.748], [6.967, 1.826, 22.758], [4.878, 0.018, 18.645], [8.746, 1.856, 19.15], [0.741, 1.796, 18.932], [9.994, 0.143, 18.653], [5.923, 1.744, 18.689], [8.082, 6.551, 14.075], [6.215, 3.618, 16.888], [3.54, 3.329, 17.03], [0.569, 7.08, 22.33], [0.69, 8.876, 18.792], [2.041, 7.08, 20.938], [4.524, 8.828, 22.704], [8.408, 8.829, 21.224], [7.485, 5.236, 17.487], [6.006, 8.739, 18.891], [7.292, 7.079, 20.937], [1.716, 8.827, 22.754], [10.162, 7.06, 18.613], [9.774, 8.831, 22.7], [4.523, 5.333, 22.71], [3.467, 0.196, 17.145], [8.577, 0.255, 17.14], [10.623, 5.6, 14.079], [8.681, 8.819, 18.955], [7.537, 2.014, 17.578], [7.082, 8.187, 13.915], [9.664, 7.035, 15.032], [6.219, 6.911, 16.907], [8.196, 8.94, 15.38], [7.373, 4.914, 13.284], [5.525, 3.26, 14.958], [4.619, 10.154, 15.343], [9.557, -0.042, 15.364], [0.364, 3.157, 13.09], [3.731, 7.506, 17.087], [5.239, 1.272, 14.493], [5.21, 8.352, 14.589], [1.019, 3.498, 17.055], [7.046, 1.208, 13.335]]}, "run_times": ["melt and quench of 2 cells with the learned potential PET-MAD, 64 runs (162 atoms): 2,001 to 4,975 s each on 4 vCPUs (AMD EPYC, Intel Xeon).", "r²SCAN relaxation, 128 runs (162 atoms): 108 to 693 s each on 16 vCPUs (AMD EPYC, Intel Xeon).", "HSE06 single point, 4 runs (162 atoms): 415 to 692 s each on 16 vCPUs (AMD EPYC)."]}